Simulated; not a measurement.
{"formula": "CaScAu2Si2", "space_group": "P-6m2", "property": "plasma frequency and Fermi velocity", "method": {"name": "r²SCAN", "program": "The DFT code and BoltzTraP2 26.3.1", "known_error": "In our tests on 28 metals, its plasma frequencies missed the measured ones by 13% in the median and were mostly too high, most of all in the magnets Fe and FeSn, at 1.7 and 2.6 times the measured."}, "notes": ["BoltzTraP2 interpolated the bands from 135 irreducible k-points. The sums over the Fermi surface are at 300 K, without spin–orbit coupling. The plasma frequency is Drude's, unscreened. All electrons are taken to have one mean free path λ, which isn't calculated. Correlations that make electrons heavier are left out."], "structure": {"cell": {"a": 4.297, "c": 7.225}, "sites": [["Ca", "1a", 0, 0, 0], ["Sc", "1b", 0, 0, 0.5], ["Au", "2h", "1/3", "2/3", 0.2598], ["Si", "2i", "2/3", "1/3", 0.3098]], "relaxed_in": "r²SCAN", "starting_structure": "a calculated one, made by putting other elements into a structure from the Materials Project or the Crystallography Open Database and relaxing it with the learned potential PET-OMat"}, "values": {"plasma_frequency_eV": 3.98, "rms_fermi_velocity_1e5_m_per_s": 5.06, "resistivity_times_mean_free_path_1e-16_ohm_m2": 17.1, "lowest_plasma_frequency_eV": 3.79, "highest_plasma_frequency_eV": 4.35, "resistivity_times_mean_free_path_along_best_axis_1e-16_ohm_m2": 13.0, "resistivity_times_mean_free_path_along_worst_axis_1e-16_ohm_m2": 20.3}, "ground_state": {"method": "r²SCAN", "program": "dft", "energy_above_hull_meV_per_atom": 11, "magnetic_order": "none"}, "notes_on_the_results": {"notes": ["The plasma frequency is 3.79 eV in the ab plane and 4.35 along c, with a root mean square of 3.98. On their own k-mesh, these sums have 0.46 states per eV and atom at the Fermi level.", "The resistivity times λ is 20.3 × 10⁻¹⁶ Ω m² in the ab plane and 13.0 along c, with a harmonic mean of 17.1."]}, "run_times": {"this_property": ["r²SCAN single point with band energies, 2 runs (6 atoms, 486 k-points): 14 s (bands at 64 k-points) and 18 s (bands at 135 k-points) on 4 vCPUs (AMD EPYC).", "r²SCAN single point with band energies (6 atoms, 486 k-points, bands at 320 k-points): 12 s on 16 vCPUs (AMD EPYC).", "BoltzTraP2, band interpolation and Boltzmann transport, 2 runs (6 atoms, 3 bands): 9 s (64 irreducible k-points) and 9 s (135 irreducible k-points) on 4 vCPUs (AMD EPYC).", "Together these used 6.5 vCPU-minutes."]}}